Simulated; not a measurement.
{"formula": "CoTiO3", "space_group": "R-3", "property": "the optical frequencies, with the atoms that move in each", "method": {"name": "lattice dynamics at Γ, starting from the crystal as relaxed in r²SCAN+D3", "program": "our DFT code", "run_in": "r²SCAN+D3", "as_run": ["Our DFT code calculated the vibrations at Γ from displacements in r²SCAN+D3, for the relaxed crystal, in its magnetic order."], "in_general": "The harmonic frequencies at the zone centre of the primitive cell are calculated in the ground state's own method and magnetic order, for a metal or an insulator. They leave out the longitudinal shift, anharmonicity and the rest of the zone, so they can't show that a crystal is stable. Against 15 or more crystals' measurements, r²SCAN's and HSE06's highest frequency was typically 2 or 3% off, more if soft. Our DFT code gives the force constants, or VASP the forces on displaced atoms, from which our own scripts take them. The scripts impose the crystal's symmetry and the acoustic sum rule, and find the modes."}, "notes": ["Our DFT code calculated the vibrations at Γ from displacements in r²SCAN+D3, for the relaxed crystal, in its magnetic order."], "values": {"lowest_optical_vibration_at_Γ_in_cm⁻¹": 171, "highest_vibration_at_Γ_without_the_longitudinal_shift_in_cm⁻¹": 685}, "structure": {"cell": {"a": 5.039, "c": 13.774}, "sites": [["Co", "6c", 0, 0, 0.1446], ["Ti", "6c", 0, 0, 0.3553], ["O", "18f", 0.019, 0.3695, 0.92]], "relaxed_in": "r²SCAN+D3", "starting_structure": "a measured one from the Crystallography Open Database"}, "notes_on_the_results": {"notes": ["Optical vibrations at Γ in cm⁻¹, each with the element that has the largest share of its kinetic energy: 171 (88% Co), 210 (×2, 88% Co), 233 (×2, 43% Co), 244 (87% Ti), 245 (51% Co), 276 (×2, 94% O), 304 (×2, 75% O), 331 (×2, 53% Ti), 379 (55% O), 389 (99% O), 422 (×2, 93% O), 464 (×2, 69% O), 481 (98% O), 490 (72% O), 518 (×2, 87% O), 612 (×2, 88% O), 675 (95% O), 685 (99% O). In a polar crystal these are the transverse frequencies.", "Each element's frequency in cm⁻¹, if one of its atoms moved in every primitive cell, all in step, with the other atoms held, as a root mean square over sites and directions: Co 216, Ti 337 and O 454. The root mean square of all the frequencies at Γ, with the three acoustic ones as zero, is 394 cm⁻¹."]}, "run_times": {"this_calculation": ["Our DFT code, r²SCAN+D3 finite-difference Γ-point phonons with their ground state (20 atoms, 108 k-points, spin-polarised): 19 min on 16 vCPUs (Intel Xeon)."]}}